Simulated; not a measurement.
{"formula": "Ca2AlF7", "space_group": "Pnma", "property": "Seebeck coefficient against doping and temperature", "of": {"carriers": "electrons"}, "method": {"name": "Boltzmann equation at a constant relaxation time, on r²SCAN's bands with spin–orbit coupling", "program": "The DFT code and BoltzTraP2 26.3.1", "known_error": "In our only tests with gaps over 1 eV in r²SCAN, on three oxides and TiCoSb, whose gaps reach 2.2 eV, it fell short of all 14 measured coefficients, typically by a third. Our checks add no k-points between the lines that a note describes, so a value can occasionally be off by several times what they show, above all where many bands cross near an edge, as in a supercell."}, "notes": ["Each mass is that of one parabolic band with as many electrons and the same conductivity or Seebeck coefficient.", "The values without an axis are for grains of all orientations side by side.", "While one sign of carrier conducts, the coefficient depends on how the relaxation time changes with energy, and not on its length. The second set of values has scattering in proportion to the density of states, which in doped crystals missed measurements by more, nearly always falling short, and sometimes had the wrong sign.", "The highest power factor is sought among the dopings of 10¹⁷ to 10²¹ per cm³ that give the coefficient the carriers' own sign, and leave the Fermi level within 0.5 eV of the gap.", "Doping only moves the Fermi level in the static crystal's bands, which is crude at 10²¹ per cm³. Phonon drag and polarons are left out, and whether the crystal can be so doped or so heated isn't calculated.", "The remaining notes are on the crystal's structure and ground state.", "The gap of a halide in r²SCAN is typically 25 to 35% too narrow, by our tests."], "structure": {"cell": {"a": 7.677, "b": 6.987, "c": 9.525}, "sites": [["Ca", "4c", 0.1161, 0.25, 0.2415], ["Ca", "4c", 0.3044, 0.25, 0.8936], ["Al", "4c", 0.3118, 0.25, 0.5564], ["F", "4c", 0.0331, 0.25, 0.0088], ["F", "4c", 0.0967, 0.25, 0.6263], ["F", "4c", 0.374, 0.25, 0.1281], ["F", "8d", 0.1294, 0.5712, 0.1853], ["F", "8d", 0.2485, 0.5736, 0.9246]], "relaxed_in": "r²SCAN", "starting_structure": "a measured one from the Crystallography Open Database"}, "values": {"net_doping_per_cm3": [1e+18, 1e+19, 1e+20, 1e+21], "seebeck_coefficient_microvolt_per_K": {"300 K": [-430, -237, -82, null], "600 K": [-520, -324, -144, null], "900 K": [-573, -376, -188, null]}, "seebeck_coefficient_with_scattering_by_density_of_states_microvolt_per_K": {"300 K": [-386, -196, -56, null], "600 K": [-473, -278, -105, null], "900 K": [-524, -328, -144, null]}, "seebeck_coefficient_by_axis_microvolt_per_K": {"a": {"300 K": [-430, -238, -83, null], "600 K": [-521, -324, -144, null], "900 K": [-575, -378, -191, null]}, "b": {"300 K": [-430, -237, -82, null], "600 K": [-519, -323, -143, null], "900 K": [-572, -374, -186, null]}, "c": {"300 K": [null, null, -82, null], "600 K": [-520, -323, -143, null], "900 K": [-573, -376, -188, null]}}, "conductivity_over_relaxation_time_1e18_per_ohm_m_s": {"300 K": [0.045, 0.45, 4.4, null], "600 K": [0.044, 0.44, 4.3, null], "900 K": [0.043, 0.43, 4.2, null]}, "conductivity_over_relaxation_time_by_axis_1e18_per_ohm_m_s": {"a": {"300 K": [0.048, 0.48, 4.7, null], "600 K": [0.047, 0.47, 4.6, null], "900 K": [0.046, 0.46, 4.5, null]}, "b": {"300 K": [0.043, 0.43, 4.2, null], "600 K": [0.042, 0.42, 4.1, null], "900 K": [0.041, 0.41, 4.0, null]}, "c": {"300 K": [null, null, 4.4, null], "600 K": [0.044, 0.44, 4.3, null], "900 K": [0.043, 0.43, 4.2, null]}}, "fermi_level_above_the_conduction_band_bottom_eV": {"300 K": [-0.06, 0.0, 0.12, null], "600 K": [-0.18, -0.06, 0.1, null], "900 K": [-0.32, -0.14, 0.07, null]}, "conductivity_mass_in_electron_masses": {"300 K": [0.62, 0.62, 0.64, null], "600 K": [0.63, 0.64, 0.65, null], "900 K": [0.65, 0.65, 0.66, null]}, "seebeck_mass_in_electron_masses": {"300 K": [0.61, 0.61, 0.62, null], "600 K": [0.61, 0.61, 0.62, null], "900 K": [0.62, 0.62, 0.62, null]}, "highest_power_factor_over_relaxation_time_1e10_W_per_m_K2_s": {"300 K": 3.3, "600 K": 9.0, "900 K": 16}, "doping_at_that_power_factor_per_cm3": {"300 K": 4e+19, "600 K": 1e+20, "900 K": 2e+20}, "seebeck_coefficient_at_that_power_factor_microvolt_per_K": {"300 K": -132, "600 K": -136, "900 K": -132}, "gap_of_these_bands_eV": 8.17}, "ground_state": {"method": "r²SCAN", "program": "dft", "energy_above_hull_meV_per_atom": 1, "magnetic_order": "none"}, "notes_on_the_results": {"notes": ["The bands have a gap of 8.17 eV, against a gap of 8.17 eV without spin–orbit coupling.", "Within 0.3 eV of their bottom, the conduction bands have minima at Γ (one valley).", "The sums count the calculated bands' states within 1.2 eV of the band edges, with BoltzTraP2's limit on the Fermi function's argument (fd._FD_XMAX) set to 60. For the second set, our script finds the mean squared velocity at each energy in bins of 0.005 meV, on up to eight randomly shifted k-meshes.", "BoltzTraP2 interpolated the bands from 205 k-points that symmetry leaves distinct, and misses further points near the edges by about 1 meV. The crystal's lattice planes lie up to 9.5 Å apart, so each k-point near a band edge was put on a line of 12 across the zone, at right angles to those planes. As a check, the sums were repeated with lines of half as many, and with a Fourier series that is smoother from one line to the next, each time with other random shifts. That changes the given tables of Seebeck coefficients and conductivities by 5% or less, with a coefficient's size taken as at least 86 μV/K and at most 500. Any that it changes by over 5%, or doesn't give, is null, as is an axis's coefficient wherever its conductivity is. So is any mass or power factor that rests on one, or itself changes by over 10%, or whose best doping isn't settled.", "A Seebeck coefficient is also null where the Fermi level would lie over 0.5 eV beyond the gap, which wasn't calculated."]}, "run_times": {"this_property": ["r²SCAN+SOC single point with band energies, 3 runs (40 atoms, 24 k-points): from 49 s (bands at 20 k-points) to 1.8 min (bands at 49 k-points) on 16 vCPUs (AMD EPYC), summing to 3.8 min.", "r²SCAN+SOC single point with band energies (40 atoms, 24 k-points, bands at 141 k-points): 21 min on 16 vCPUs (Intel Xeon).", "BoltzTraP2, band interpolation and Boltzmann transport, 3 runs (40 atoms, 40 bands): from 38 s (143 irreducible k-points) to 46 s (205 irreducible k-points) on 4 vCPUs (AMD EPYC), summing to 2.1 min.", "BoltzTraP2, band interpolation and search for valleys (40 atoms, 40 bands, 70 irreducible k-points): 3 s on 4 vCPUs (Intel Xeon).", "Together these used 6.8 vCPU-hours."]}}